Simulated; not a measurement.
{"formula": "RbAgInBr6", "space_group": "C2", "property": "magnetic ground state among collinear orders", "method": {"name": "r²SCAN+rVV10", "program": "dft", "known_error": "On insulators without a U in our tests, it told rightly whether a magnet has a net moment or is an antiferromagnet in 124 of 135, missed measured ordered moments by 0.4 μB on average, and gave an order to 9 of 22 that really have none. Its competing phases and elements may have used any of our builds. Put on one zero, their energies agreed within 0.13 meV per atom in nine of ten, but about one magnetic run in fifty ended in another state."}, "notes": ["The moments are spins alone, and a site's is that within a sphere whose radius is about 0.4 of its atom's shortest bond.", "A label such as Br1 counts that element's sites, in the structure's order.", "Without a U, the gap in r²SCAN+rVV10 of a compound with moments on an open d shell can be several times too narrow."], "caution": "Some of these results are doubtful; see the notes after them.", "values": {"magnetic_order": "antiferromagnetic", "kind_of_order_is_decided_in_this_method": true, "net_moment_μB_per_formula_unit": 0.0, "site_moments_μB": {"Ag": [0.31, -0.31], "Br1": [0.12, -0.12], "Br3": [0.11, -0.11]}, "list_of_orders": [{"order": "the ground state's order (spins opposed in half of the Ag–Ag pairs at 6.86 Å and all at 7.33 Å)", "energy_meV_per_magnetic_atom": -1.7}, {"order": "spins opposed in half of the Ag–Ag pairs at 6.86 Å and none at 7.33 Å", "energy_meV_per_magnetic_atom": -1.6}, {"order": "spins opposed in all of the Ag–Ag pairs at 6.86 Å and all at 7.33 Å", "energy_meV_per_magnetic_atom": -1.3}, {"order": "spins opposed in all of the Ag–Ag pairs at 6.86 Å and none at 7.33 Å", "energy_meV_per_magnetic_atom": -1.2}, {"order": "parallel spins", "energy_meV_per_magnetic_atom": 0}]}, "structure": {"cell": {"a": 7.386, "b": 11.574, "c": 7.33, "beta": 95.08}, "sites": [["Rb", "2a", 0, 0, 0], ["Ag", "2b", 0, 0.3129, 0.5], ["In", "2b", 0, 0.6592, 0.5], ["Br", "4c", 0.119, 0.4786, 0.7194], ["Br", "4c", 0.1766, 0.7947, 0.737], ["Br", "4c", 0.1965, 0.1586, 0.6896]], "relaxed_in": "r²SCAN+rVV10", "starting_structure": "a calculated one from the Alexandria database"}, "ground_state": {"method": "r²SCAN+rVV10", "program": "dft", "energy_above_hull_meV_per_atom": 62}, "notes_on_the_results": {"notes": ["By their coarse meshes of k-points, the list's energies can be several meV off.", "Spins are opposed in half of the Ag–Ag pairs at 6.86 Å and in all at 7.33 Å. The spins form alternating (1 1 −1) layers, 4.9 Å apart. With its spins parallel, the net moment is 1.00 μB per formula unit, which counts the spin outside the spheres too.", "This is the lowest state found from seven collinear starts. The list's distances and energies, per Ag, are from rougher runs with fewer k-points, on the structure relaxed from parallel spins. With the full k-points, and relaxed only where that promised a gain, this state lies 1.7 meV per Ag below parallel spins. Relaxing this order promised next to no gain, so its structure is the one to which the parallel start relaxed. The list leaves out further states, from −0.6 up."]}}